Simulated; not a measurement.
{"formula": "Sr3Cr2O6", "space_group": "I4/mmm", "property": "electric field gradients and quadrupole couplings", "method": {"name": "r²SCAN+U (U = 1 eV on Cr)", "program": "dft", "known_error": "In our tests on 74 crystals, none a known magnet or with a U, 83 quadrupole couplings lay typically 10% from the measured ones, but small ones can be far off, and in four salts with nearly degenerate d orbitals Fe's Mössbauer splittings were mostly 1.6 to 3 times too large."}, "notes": ["The gradients are for atoms at rest. Vzz is the tensor's principal value of largest size. A coupling is the size of eQVzz/h, for the isotope's tabulated quadrupole moment Q (Stone, IAEA, INDC(NDS)-0833, 2021). A site's number counts its element's sites in the structure's order.", "The gradients are those of the magnetic state, whose order, uneven filling of the orbitals or slight distortion can give a site a gradient or an asymmetry that the structure's symmetry forbids. Where it makes a site's atoms differ, the largest is given. An NQR line leaves out the hyperfine field of that order, which would split it.", "The remaining notes are on the crystal's structure and ground state.", "r²SCAN+U can choose the wrong magnetic order, or give one to a crystal that really has none."], "caution": "Some of these results are doubtful; see the notes after them.", "structure": {"cell": {"a": 3.894, "c": 19.852}, "sites": [["Sr", "2a", 0, 0, 0], ["Sr", "4e", 0, 0, 0.1806], ["Cr", "4e", 0, 0, 0.3985], ["O", "4e", 0, 0, 0.3044], ["O", "8g", 0, 0.5, 0.0855]], "relaxed_in": "r²SCAN+U (U = 1 eV on Cr)", "starting_structure": "a calculated one from the Open Quantum Materials Database"}, "values": {"sites": {"Sr1": {"Vzz_1e21_V_per_m2": -7.34, "asymmetry": 0.0, "isotope": "87Sr", "quadrupole_coupling_size_MHz": 54.1, "highest_NQR_line_MHz": 9.02}, "Sr2": {"Vzz_1e21_V_per_m2": -4.9, "asymmetry": 0.0, "isotope": "87Sr", "quadrupole_coupling_size_MHz": 36.2, "highest_NQR_line_MHz": 6.03}, "Cr": {"Vzz_1e21_V_per_m2": 6.88, "asymmetry": 0.0, "isotope": "53Cr", "quadrupole_coupling_size_MHz": 25.0, "highest_NQR_line_MHz": 12.5}, "O1": {"Vzz_1e21_V_per_m2": 4.68, "asymmetry": 0.0, "Vzz_axis": "along c (towards a neighbouring Cr)", "isotope": "17O", "quadrupole_coupling_size_MHz": 2.9, "highest_NQR_line_MHz": 0.869}, "O2": {"Vzz_1e21_V_per_m2": -6.39, "asymmetry": 0.62, "Vzz_axis": "at right angles to c", "isotope": "17O", "quadrupole_coupling_size_MHz": 3.95, "highest_NQR_line_MHz": 1.11}}}, "ground_state": {"method": "r²SCAN+U", "program": "dft", "energy_above_hull_meV_per_atom": 40, "magnetic_order": "antiferromagnetic", "kind_of_order_is_decided_in_this_method": false}, "notes_on_the_results": {"notes": ["By Löwdin's projections, O1's p orbital along the axis of Vzz holds 1.55 electrons, and the two across it 1.71 each on average; O2's p orbital along the axis of Vzz holds 1.76 electrons, and the two across it 1.64 each on average. These counts move charge from anions to cations, so they compare only between sites with like neighbours, and to about 0.03 electron. In our tests an imbalance of under 0.2 electron followed the gradient poorly.", "At Sr1, Sr2 and Cr, a coarser mesh of k-points may change the gradient by up to a quarter, or by 0.04 × 10²¹ V/m² where it is small.", "The remaining notes are on the crystal's structure and ground state.", "Another structure of this formula, one from our own calculations in space group R-3c, lies 37 meV per atom below the crystal.", "The magnetic order is undecided, since the lowest states are too close to rank with confidence.", "The electrons with a U may settle in several states, and this is the lowest that a search found in this cell.", "The crystal comes out as a metal with its U, which suits insulators: a U favours moments, and an order of charges or orbitals that would open a gap can be missed."]}, "run_times": {"this_property": ["r²SCAN+U single point with electric field gradients, 2 runs (22 atoms, spin-polarised): 21 s (324 k-points) and 29 s (676 k-points) on 16 vCPUs (AMD EPYC).", "r²SCAN+U single point (22 atoms, 400 k-points, spin-polarised): 43 s on 16 vCPUs (AMD EPYC).", "Together these used 25 vCPU-minutes."]}}